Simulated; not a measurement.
{"formula": "Cs4PtH6", "space_group": "Im-3m", "property": "band gap", "method": {"name": "HSE06, without phonons or spin–orbit coupling", "program": "dft", "known_error": "In our tests HSE06 closed several narrow gaps, of up to 0.3 eV, and an optical one of 0.75 eV. A zero can also be false where the real crystal has a lower symmetry."}, "notes": ["The remaining notes are on the crystal's structure and ground state.", "r²SCAN+rVV10 can give a metal moments that are too large, or that the real one lacks, and can choose the wrong order."], "values": {"band_gap_eV": 0.0}, "structure": {"cell": {"a": 8.827}, "sites": [["Cs", "8c", 0.25, 0.25, 0.25], ["Pt", "2a", 0, 0, 0], ["H", "12e", 0.1871, 0, 0]], "relaxed_in": "r²SCAN+rVV10", "starting_structure": "a calculated one, made by putting other elements into a structure from the Materials Project or the Crystallography Open Database and relaxing it with the learned potential PET-OMat"}, "ground_state": {"method": "r²SCAN+rVV10", "program": "dft", "energy_above_hull_meV_per_atom": 73, "band_gap_eV": 0.0, "band_gap_with_spin_orbit_eV": 0.0, "magnetic_order": "ferromagnetic"}, "notes_on_the_results": {"notes": ["Neither spin has a gap at the Fermi level in HSE06."]}, "run_times": {"this_property": ["HSE06 single point with band energies (11 atoms, 4×4×4 k-mesh, bands at 2 k-points, spin-polarised): 47 s on 16 vCPUs (Intel Xeon).", "PBEsol+U single point (11 atoms, 2×2×2 k-mesh, spin-polarised): 7 s on 4 vCPUs (Intel Xeon).", "HSE06 single point (11 atoms, 4×4×4 k-mesh, spin-polarised): 31 s on 16 vCPUs (Intel Xeon).", "Together these used 21 vCPU-minutes."]}}